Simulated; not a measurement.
{"formula": "Pb2Ir2O7", "space_group": "Fd-3m", "property": "electric field gradients and quadrupole couplings", "method": {"name": "r²SCAN", "program": "dft", "known_error": "These runs use's own PAW data, which differ from the ground state's."}, "notes": ["The gradients are for atoms at rest. Vzz is the tensor's principal value of largest size. A coupling is the size of eQVzz/h, for the isotope's tabulated quadrupole moment Q (Stone, IAEA, INDC(NDS)-0833, 2021). A site's number counts its element's sites in the structure's order.", "Spin–orbit coupling is left out, which can move the gradients at and beside Pb and Ir. In our tests it moved some heavy elements' by next to nothing, and Bi's in Bi₂Se₃ by over half.", "We haven't compared a gradient at Pb with measurement, so the known error doesn't cover it."], "caution": "The crystal's structure or ground state is in some doubt; see the notes after the results.", "values": {"sites": {"Pb": {"Vzz_1e21_V_per_m2": -26.4, "asymmetry": 0.0}, "Ir": {"Vzz_1e21_V_per_m2": -2.47, "asymmetry": 0.0, "Vzz_axis": "along ⟨111⟩", "isotope": "191Ir", "quadrupole_coupling_size_MHz": 48.8, "highest_NQR_line_MHz": 24.4}, "O1": {"Vzz_1e21_V_per_m2": 0.0}, "O2": {"Vzz_1e21_V_per_m2": 5.83, "asymmetry": 0.78, "isotope": "17O", "quadrupole_coupling_size_MHz": 3.61, "highest_NQR_line_MHz": 0.99}}}, "structure": {"origin_choice": 2, "cell": {"a": 10.273}, "sites": [["Pb", "16c", 0, 0, 0], ["Ir", "16d", 0.5, 0.5, 0.5], ["O", "8a", 0.125, 0.125, 0.125], ["O", "48f", 0.4207, 0.125, 0.125]], "relaxed_in": "r²SCAN", "starting_structure": "a calculated one from the Alexandria database"}, "ground_state": {"method": "r²SCAN", "program": "dft", "energy_above_hull_meV_per_atom": 0, "magnetic_order": "none"}, "notes_on_the_results": {"notes": ["Among the atoms of Ir, Vzz lies along 4 different directions.", "By Löwdin's projections in the DFT code, Ir's d orbitals hold 7.02 electrons, and dxy + dx²−y² − (dxz + dyz)/2 − dz² is −0.23, with z along the axis of Vzz. These counts move charge from anions to cations, so they compare only between sites with like neighbours, and to about 0.03 electron. A positive imbalance makes Vzz more positive, but uneven p orbitals, which aren't counted, often outweigh it.", "The gradient at Ir is less sure than the known error says.", "The remaining notes are on the crystal's structure and ground state.", "In r²SCAN, a gap as narrow as this crystal's is often half the real one, or less."]}, "run_times": {"this_property": ["r²SCAN single point with electric field gradients (22 atoms, 5×5×5 k-mesh): 12 s on 4 vCPUs (Intel Xeon).", "r²SCAN single point (22 atoms, 5×5×5 k-mesh): 30 s on 4 vCPUs (Intel Xeon).", "Together these used 2.8 vCPU-minutes."]}}